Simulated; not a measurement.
{"formula": "SrNiCuGe", "space_group": "R3m", "property": "Bader charges", "method": {"name": "r²SCAN, with Bader's analysis of the density", "program": "our DFT code", "known_error": "In our tests on over 100 crystals, our DFT code's and VASP's mean charges of an element differed by 0.01 e in the median, and by about 0.3 e at most, in perchlorates, where our DFT code's match a calculation with all the electrons."}, "notes": ["A Bader charge is not an oxidation state: in a salt it's usually smaller, and in an alloy it also counts how the atoms share the space.", "Our own script averages the atoms' charges, and gives any maximum of the density on a bond between two like atoms of a non-metal or metalloid to those atoms.", "Electrons between the atoms, as in an electride, count as an atom's unless the density has a maximum there."], "structure": {"cell": {"a": 4.148, "c": 15.838}, "sites": [["Sr", "3a", 0, 0, 0], ["Ni", "3a", 0, 0, 0.1875], ["Cu", "3a", 0, 0, 0.8104], ["Ge", "3a", 0, 0, 0.5113]], "relaxed_in": "r²SCAN", "starting_structure": "a calculated one from the Alexandria database"}, "values": {"mean_charges_e": {"Sr": 1.35, "Ni": -0.5, "Cu": -0.31, "Ge": -0.55}, "mean_basin_volumes_Å3": {"Sr": 20.6, "Ni": 17.6, "Cu": 17.5, "Ge": 23.0}}, "ground_state": {"method": "r²SCAN", "program": "our DFT code", "energy_above_hull_meV_per_atom": 63, "magnetic_order": "none"}, "run_times": {"this_property": ["Our DFT code, r²SCAN single point with Bader charges (4 atoms, 2,560 k-points): 38 s on 4 vCPUs (AMD EPYC)."]}}